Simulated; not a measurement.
{"step": "Si–H + H₂O → Si–OH + H₂", "site": "a dangling bond on Si, backed by two Ge and one Si", "place": "0.6 Å into the Si₀.₇₅Ge₀.₂₅ from interface 4, the lower (001) face of Si₀.₇₅Ge₀.₂₅ under SiO₂", "stack": "HfO₂/SiO₂ on Si₀.₇₅Ge₀.₂₅(001)", "series": ["a molecule that takes the H off one passivated site (at H116, a dangling bond on Si, backed by two Ge and one Si) in a stack of HfO₂/SiO₂ on Si₀.₇₅Ge₀.₂₅(001), by the molecule", "water at one passivated site (at H116, a dangling bond on Si, backed by two Ge and one Si) in a stack of HfO₂/SiO₂ on Si₀.₇₅Ge₀.₂₅(001), by the passivant", "the step X–H + H₂O → X–OH + H₂ (X is the site's own atom), at the dangling bonds in a stack of HfO₂/SiO₂ on Si₀.₇₅Ge₀.₂₅(001)", "X–H + H₂O → X–OH + H₂ (X is the site's own atom), at the dangling bond that H116 leaves in a stack of HfO₂/SiO₂ on Si(001), and in stacks of the same bonding, by the channel's share of Ge"], "model": "The clean cell has 289 atoms and is 10.9 × 10.9 Å in the plane. It repeats 16 Å of Si₀.₇₅Ge₀.₂₅, 6 Å of amorphous SiO₂, 10 Å of amorphous HfO₂ and 6 Å of amorphous SiO₂, with no vacuum. The cell is a periodic stack of 16 Å of Si₀.₇₅Ge₀.₂₅(001), at Si's r²SCAN lattice in the plane, and 10 Å of amorphous HfO₂, of about 9.5 g/cm³, with 6 Å of amorphous SiO₂ between them on each side. The alloy is ordered, and its outermost plane on each face is all Si. The channel's two faces have 24 Si–O and 4 Si–H bonds, and 2 Si–Si between their own atoms. The film has just enough oxygen to close every shell. The learned potentials NEP89 and PET-MAD melted the film and cooled it over about 160 ps, with restraints that kept the faces' chosen bonds, the layers and a small dipole, and kept it from crystallising. It was chosen from several such quenches for a clean gap and a weak field in the channel, in r²SCAN, as HfO₂/SiO₂ on Si(001), whose elements were then changed. r²SCAN made and undid 12 defects in it, to let it settle, and relaxed its atoms and its period. A real interface has many local structures, and this is only one model.", "method": "Plane-wave PAW DFT in our DFT code, with waves that fade out about a cutoff of 510 eV and end at 561, the one k-point (¼, ¼, ¼) and 0.01 eV of Gaussian smearing. A model of springs sketched routes for this step, with its possible partners and the sides from which they meet. A learned potential followed those, and proposed 4 routes. The meta-GGA r²SCAN took a single point at each one's top, and relaxed the ends of each, with all atoms free in a fixed lattice. It ran a climbing-image nudged elastic band of five inner images on 2 of them, and the one with about the lowest top is given, with a preference for the named bonds and for low ends. The screened hybrid HSE06 then relaxed that route's ends and band again. The values in the double range-separated hybrid HISS are single points on HSE06's structures. The values in r²SCAN+rVV10 and the GGA RPBE are single points on r²SCAN's structures. The periodic images of each stage's fitted dipole are removed by this study's own model of layered dielectrics. Every functional's start, top and end were solved with a search for lower electronic states. This is one step at one site of one model, and another mechanism can be lower. The energies have no vibrations, tunnelling or temperature.", "known_errors": "Against 10 measured activation energies of H₂'s reaction with dangling bonds and of the H's loss, with zero-point terms, HSE06 was 0.35 eV off on average (16% of their size). That missed our marks, but beat predicting no change between like cases. The others' mean misses were: HISS 0.36 eV (17%), r²SCAN 0.39 eV (18%). At the Si and Ge of a channel, its barriers counted from H₂ in the gas were on average 0.33 eV too low (21%), and its energies to free an H atom 0.48 eV too high (18%). Some of the measured barriers count from H₂ dissolved in the oxide, which could move that first error by 0.1 eV (6%) either way. Those are all in Si, SiGe, SiC or SiO₂, and no other material's, passivant's or step's energy was checked. In 162 cases drawn at random, a wider search from another seed found a top over 0.1 eV lower in r²SCAN for 11, by up to 1.05 eV (65% of its barrier). In 124 cases, VASP's r²SCAN barrier on the same structures differed by 0.01 eV on average (0.9%).", "conventions": "The reaction energy is the end's less the start's. Each is this route's own local minimum, with the reactants or the products side by side, and their lowest form can lie well under it. Atoms keep their numbers in the clean stack, but for added ones and the site's own H, which follow those, and z runs across the layers. Each near atom is given in one periodic image, so a bond may cross the cell's edge. An IAO charge is an atom's charge in our DFT code's intrinsic atomic orbitals.", "bonds_in_HSE06": {"broken": ["Si6–H290", "O291–H293"], "formed": ["Si6–O291", "H290–H293"]}, "barrier_eV": {"HSE06": 1.67, "HISS": 1.82, "r²SCAN": 1.56, "r²SCAN+rVV10": 1.54, "RPBE": 1.51}, "reverse_barrier_eV": {"HSE06": 1.73, "HISS": 1.94, "r²SCAN": 1.72, "r²SCAN+rVV10": 1.71, "RPBE": 1.54}, "reaction_energy_eV": {"HSE06": -0.06, "HISS": -0.12, "r²SCAN": -0.17, "r²SCAN+rVV10": -0.17, "RPBE": -0.03}, "eV over the neutral passivated site alone and H₂O in the gas": {"start": {"HSE06": 0.44, "HISS": 0.39, "r²SCAN": 0.24, "r²SCAN+rVV10": 0.02, "RPBE": 0.91}, "top": {"HSE06": 2.11, "HISS": 2.21, "r²SCAN": 1.79, "r²SCAN+rVV10": 1.56, "RPBE": 2.42}, "end": {"HSE06": 0.38, "HISS": 0.27, "r²SCAN": 0.07, "r²SCAN+rVV10": -0.15, "RPBE": 0.88}}, "agreement_of_the_functionals": {"spread_of_the_barrier": "0.31 eV, or 19% of HSE06's barrier", "all_give_the_reaction_energy_one_sign": true}, "paths": {"HSE06": {"distance_along_it_angstrom": [0.0, 1.5, 3.03, 4.55, 6.06, 7.11, 8.13], "uncorrected_energy_eV": [0.0, 0.19, 1.67, 0.54, 0.01, -0.06, -0.07], "lengths_angstrom": {"Si6–H290": [1.46, 1.47, 1.68, 2.29, 2.8, 2.53, 3.19], "Si6–O291": [2.66, 2.46, 1.82, 1.67, 1.66, 1.66, 1.66], "H290–H293": [2.65, 2.07, 1.02, 0.74, 0.74, 0.74, 0.74], "O291–H293": [0.97, 0.96, 1.22, 2.11, 2.5, 3.14, 2.62]}}, "r²SCAN": {"distance_along_it_angstrom": [0.0, 1.47, 2.07, 3.44, 4.84, 6.5, 7.44], "uncorrected_energy_eV": [0.0, 0.07, 0.22, 1.55, 0.53, -0.07, -0.17], "lengths_angstrom": {"Si6–H290": [1.46, 1.46, 1.47, 1.68, 2.24, 2.83, 3.2], "Si6–O291": [2.66, 2.62, 2.44, 1.84, 1.67, 1.66, 1.66], "H290–H293": [2.66, 2.09, 2.03, 1.02, 0.74, 0.74, 0.74], "O291–H293": [0.97, 0.97, 0.97, 1.23, 2.1, 2.5, 2.65]}}}, "hydrogen's_vibrations_in_r²SCAN": {"moving_atoms_with_all_others_held": ["H290", "H293"], "harmonic_modes_per_cm": {"start": [493, 514, 745, 1204, 2312, 3542], "top": ["1272i", 508, 1156, 1258, 1785, 1870], "end": [276, 326, 447, 533, 588, 4377]}, "zero_point_energy_to_add_eV": {"barrier": {"H": -0.138, "D": -0.098}, "reverse_barrier": {"H": 0.002, "D": 0.001}, "reaction_energy": {"H": -0.14, "D": -0.099}}}, "rates": {"about": "Estimates as (kT/h) exp(−barrier/kT), with any zero-point term above, and with no entropy or tunnelling. They are for atoms that already lie as at that end, so the supply of a reactant isn't in them. A barrier under 0.15 eV has none, nor has a path with no top between its ends, or an end that is held or that lies over a dip. The isotope ratio is from the harmonic partition functions of the modes above. An error of 0.1 eV is a factor of 18 at 125 °C, and of 6 at 400 °C.", "forward at 125 °C": {"log10_per_second": {"HSE06": -6.5, "HISS": -8.4, "r²SCAN": -5.1, "r²SCAN+rVV10": -4.8, "RPBE": -4.4}, "spread_in_decades": 4.0, "rate_over_that_with_D_for_every_moving_H": 3.9}, "forward at 400 °C": {"log10_per_second": {"HSE06": 1.7, "HISS": 0.6, "r²SCAN": 2.5, "r²SCAN+rVV10": 2.7, "RPBE": 2.9}, "spread_in_decades": 2.3, "rate_over_that_with_D_for_every_moving_H": 2.5}, "reverse at 125 °C": {"log10_per_second": {"HSE06": -9.0, "HISS": -11.7, "r²SCAN": -8.9, "r²SCAN+rVV10": -8.8, "RPBE": -6.6}, "spread_in_decades": 5.1, "rate_over_that_with_D_for_every_moving_H": 1.8}, "reverse at 400 °C": {"log10_per_second": {"HSE06": 0.2, "HISS": -1.4, "r²SCAN": 0.3, "r²SCAN+rVV10": 0.3, "RPBE": 1.6}, "spread_in_decades": 3.0, "rate_over_that_with_D_for_every_moving_H": 1.9}}, "electrons_in_HSE06": {"gap of Si₀.₇₅Ge₀.₂₅, eV": 0.91, "start": {"iao_charges": {"H290": -0.11, "O291": -0.76, "H292": 0.39, "H293": 0.39, "Si6": 0.19}}, "top": {"iao_charges": {"H290": -0.17, "O291": -0.77, "H292": 0.4, "H293": 0.28, "Si6": 0.46}}, "end": {"iao_charges": {"H290": 0.04, "O291": -0.81, "H292": 0.41, "H293": -0.03, "Si6": 0.55}}}, "ends_in_HSE06": {"start": [{"atom": "H290", "bonds_angstrom": {"Si6": 1.464}}, {"atom": "O291", "bonds_angstrom": {"H292": 0.961, "H293": 0.968}, "bond_angles_degrees": [101.6]}, {"atom": "H292", "bonds_angstrom": {"O291": 0.961}}, {"atom": "H293", "bonds_angstrom": {"O291": 0.968}}, {"atom": "Si6", "bonds_angstrom": {"H290": 1.464, "Ge16": 2.361, "Ge9": 2.364, "Si5": 2.373}, "bond_angles_degrees": [102.6, 104.3, 107.0, 110.7, 112.4, 119.5]}], "end": [{"atom": "H290", "bonds_angstrom": {"H293": 0.743}}, {"atom": "O291", "bonds_angstrom": {"H292": 0.96, "Si6": 1.657}, "bond_angles_degrees": [117.0]}, {"atom": "H292", "bonds_angstrom": {"O291": 0.96}}, {"atom": "H293", "bonds_angstrom": {"H290": 0.743}}, {"atom": "Si6", "bonds_angstrom": {"O291": 1.657, "Ge9": 2.345, "Ge16": 2.35, "Si5": 2.431}, "bond_angles_degrees": [105.9, 108.4, 108.9, 109.3, 109.8, 114.4]}]}, "near_atoms_in_HSE06_angstrom": {"start": {"H293": [1.05, 1.47, 0.24], "H290": [-0.01, -0.97, 0.14], "O291": [1.37, 0.88, 0.95], "Si6": [-0.3, -1.1, 1.56], "H292": [2.16, 0.51, 0.55], "O213": [-0.75, 0.68, -1.66], "Si131": [-0.4, -0.79, -2.22], "O276": [1.13, -1.33, -1.89], "O161": [-1.6, -1.73, -1.73], "O117": [-2.54, 1.79, -0.02], "Si257": [-1.89, 1.84, -1.5], "Ge16": [-1.08, 0.76, 2.78], "O180": [1.51, 2.79, -1.19], "Si5": [-1.91, -2.85, 1.59], "Si243": [2.46, -2.28, -1.54], "O113": [3.56, 1.77, -0.13], "O111": [2.37, -2.99, -0.09], "Ge9": [1.57, -1.86, 2.8], "O108": [-0.98, 3.5, 1.18], "O115": [-2.3, -3.44, 0.1], "Si203": [3.04, 2.33, -1.56], "O157": [2.98, 1.07, -2.56], "Si185": [-2.59, -2.98, -1.4], "Si154": [0.41, 3.93, -1.58], "Si3": [3.61, 2.54, 1.33], "Si11": [1.82, 3.55, 2.55], "Si13": [-3.72, -1.85, 2.69], "O109": [4.34, -1.79, 1.14], "O112": [-4.95, -0.47, -0.32], "O152": [-4.2, -2.66, -1.48], "Si12": [4.61, 0.93, 2.67], "Si2": [-5.31, -0.74, 1.29], "Si228": [-5.28, -1.43, -1.59]}, "top, those over 0.1 Å from the start": {"H293": [0.0, 0.0, 0.0], "H290": [-0.91, -0.42, 0.2], "O291": [1.13, -0.15, 0.44], "Si6": [-0.07, -0.91, 1.58], "H292": [1.8, 0.55, 0.56], "O213": [-0.77, 0.74, -1.87], "Si131": [-0.46, -0.78, -2.35], "O276": [1.03, -1.38, -1.98], "O161": [-1.7, -1.65, -1.82], "O117": [-2.44, 1.74, -0.01], "Ge16": [-1.02, 0.82, 2.85], "O180": [1.4, 2.78, -1.26], "Si5": [-1.74, -2.72, 1.54], "O113": [3.26, 1.69, -0.03], "Ge9": [1.66, -1.87, 2.87], "O115": [-2.21, -3.31, 0.08], "Si203": [2.91, 2.26, -1.53], "Si13": [-3.62, -1.8, 2.65]}, "end, those over 0.1 Å from the start": {"H293": [-2.23, -0.66, 0.31], "H290": [-2.9, -0.42, 0.1], "O291": [0.38, -0.49, 0.16], "Si6": [-0.17, -0.99, 1.64], "H292": [0.69, 0.41, 0.09], "O213": [-0.79, 0.73, -1.81], "O276": [1.18, -1.34, -2.1], "O180": [1.42, 2.76, -1.25], "Si5": [-1.82, -2.78, 1.56], "O113": [3.32, 1.68, -0.06], "Ge9": [1.64, -1.85, 2.87], "Si203": [2.95, 2.26, -1.54]}}, "other_routes_in_r²SCAN": ["Its top lies 0.08 eV over the given one's."], "run_times": ["r²SCAN relaxation in our DFT code (289 atoms): 197 s on 16 vCPUs (AMD EPYC).", "r²SCAN single point with a search for lower states in our DFT code, 4 runs (289 to 292 atoms): 242 to 440 s each on 32 vCPUs (AMD EPYC, Intel Xeon).", "sketches of the reaction's routes from a model of springs: 4 s on 2 vCPUs (AMD EPYC).", "searches for saddles and their ends with a learned potential, and not DFT (292 atoms): 113 s on one shared H100.", "r²SCAN single point in our DFT code, 4 runs (292 atoms): 92 to 162 s each on 16 vCPUs (AMD EPYC, Intel Xeon, Intel Xeon 6975P-C).", "r²SCAN relaxation of a reaction's end in our DFT code, 8 runs (292 atoms): 243 to 549 s each on 16 vCPUs (AMD EPYC 9755, Intel Xeon, Intel Xeon 6975P-C).", "r²SCAN elastic band in our DFT code, 2 runs (292 atoms): 1,371 to 2,915 s each on 32 vCPUs (AMD EPYC, Intel Xeon).", "HSE06 relaxation in our DFT code (289 atoms): 642 s on 32 vCPUs (AMD EPYC).", "HSE06 single point with a search for lower states in our DFT code (289 atoms): 87 s on one H200.", "HSE06 relaxation of a reaction's end in our DFT code, 2 runs (292 atoms): 576 to 1,022 s each on 32 vCPUs (AMD EPYC 9755, Intel Xeon).", "HSE06 elastic band in our DFT code (292 atoms): 17,537 s on 60 vCPUs (Intel Xeon).", "HSE06 single point with a search for lower states in our DFT code, 3 runs (292 atoms): 81 to 86 s each on one H100.", "HISS single point with a search for lower states in our DFT code, 4 runs (289 to 292 atoms): 102 to 107 s each on one H100.", "RPBE single point with a search for lower states in our DFT code, 4 runs (289 to 292 atoms): 91 to 298 s each on 32 vCPUs (AMD EPYC, AMD EPYC 9755, Intel Xeon).", "r²SCAN+rVV10 single point with a search for lower states in our DFT code, 4 runs (289 to 292 atoms): 119 to 457 s each on 32 vCPUs (AMD EPYC, Intel Xeon).", "r²SCAN displacements of hydrogen in our DFT code, 3 runs (292 atoms): 830 to 2,075 s each on 16 vCPUs (AMD EPYC, Intel Xeon)."]}